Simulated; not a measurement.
{"formula": "Sr3GeO5", "space_group": "P4/ncc", "property": "orbital make-up of the electronic states", "method": {"name": "r²SCAN, with Löwdin's projections of the states", "program": "our DFT code", "known_error": "In our tests on 61 crystals, our DFT code and VASP agreed within 0.05 eV on a centre and 1 point on a share nine times in ten, but another choice of orbitals often changes a share by 10 to 60% of itself, and typically moves a centre by 0.1 eV, or by 0.3 for an early metal's d and 0.7 for a metal's p."}, "notes": ["Our DFT code projects the states on free atoms' orbitals, made orthogonal by Löwdin's method, and our own script averages over energy, so counts and shares are approximate.", "A shell's centre is the mean energy of the middle 80% of its filled states, over all its element's atoms, and its marks are the means around their 10% and 90% points. Its count includes its share of the bonds, so a formally empty shell has one too.", "What a shell has below the lowest energy that is counted, as in the 2s bands of N, O and F, is left out, so its count can be short.", "Energies are from the valence-band top, and states are counted down to −12 eV, or −17 for Ge 4s. A shell may have gaps between its marks, so its centre is a mean and needn't be a level. Weight in a distant band can pull a mark far out, and the centre too.", "The shares of the highest filled and the lowest empty state are means over any states that are degenerate with them. Those within 0.3 eV can differ, since a flatter band nearby can outweigh that state.", "The empty d shell of Sr is projected on for the shares, and not for the counts.", "The d shell of Sr is wide enough to take in part of the neighbours' states, so its weight in the filled states can be too high.", "The remaining notes are on the crystal's structure and ground state.", "The gap in r²SCAN is typically 20 to 30% too narrow, by our tests."], "caution": "Some of these results are doubtful; see the notes after them.", "structure": {"origin_choice": 2, "cell": {"a": 7.073, "c": 11.117}, "sites": [["Sr", "4c", 0.25, 0.25, -0.0114], ["Sr", "8f", 0.0559, 0.9441, 0.25], ["Ge", "4b", 0.75, 0.25, 0], ["O", "4c", 0.25, 0.25, 0.2079], ["O", "16g", 0.163, 0.5755, 0.4023]], "relaxed_in": "r²SCAN", "starting_structure": "a calculated one from the Materials Project"}, "values": {"filled_shells": {"Ge 4s": {"electrons_per_atom": 0.5, "centre_eV": -7.04, "lower_mark_eV": -8.5, "upper_mark_eV": -7.0}, "Ge 4p": {"electrons_per_atom": 1.0, "centre_eV": -4.28, "lower_mark_eV": -4.5, "upper_mark_eV": -3.8}, "O 2p": {"electrons_per_atom": 5.2, "centre_eV": -2.2, "lower_mark_eV": -4.7, "upper_mark_eV": -0.4}}, "shares_within_0.3_eV_of_the_valence_band_top_percent": {"O 2p": 89, "Sr 4d": 7, "the rest": 4}, "shares_within_0.3_eV_of_the_conduction_band_bottom_percent": {"O 2p": 11, "Ge 4s": 6, "Sr 4d": 5, "the rest": 79}, "shares_of_the_highest_filled_state_percent": {"O 2p": 93, "Sr 4d": 4, "the rest": 4}, "shares_of_the_lowest_empty_state_percent": {"O 2p": 8, "Ge 4s": 5, "Sr 4d": 4, "the rest": 83}}, "ground_state": {"method": "r²SCAN", "program": "our DFT code", "energy_above_hull_meV_per_atom": 6, "magnetic_order": "none"}, "notes_on_the_results": {"notes": ["The rest of the states lies in shells that aren't named, such as most elements' outer s, or in no orbital, as between the atoms. At the conduction-band bottom it is so large that the named shells are a poor description. Most metals' empty p shells aren't projected on, so their neighbours' counts and shares take in part of that weight.", "The remaining notes are on the crystal's structure and ground state.", "The crystal's relaxation moved far from the starting structure."]}, "run_times": {"this_property": ["Our DFT code, r²SCAN single point with density of states, 2 runs (36 atoms, 48 k-points, 320-point k-mesh for the density of states): 43 to 49 s each on 16 vCPUs (AMD EPYC).", "Of these, the runs added for the analysis of the shells (methods run: r²SCAN) used 11 vCPU-minutes.", "Of these, the runs added for the analysis of the band edges (methods run: r²SCAN) used 13 vCPU-minutes.", "A calculation may also rest on runs that weren't added for it."]}}